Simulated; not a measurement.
{"formula": "Zn2In2F7", "space_group": "C2/m", "property": "plasma frequency and Fermi velocity", "method": {"name": "r²SCAN", "program": "The DFT code and BoltzTraP2 26.3.1", "known_error": "In our tests on 28 metals, its plasma frequencies missed the measured ones by 13% in the median and were mostly too high, most of all in the magnets Fe and FeSn, at 1.7 and 2.6 times the measured."}, "notes": ["BoltzTraP2 interpolated the bands from 1059 irreducible k-points. The sums over the Fermi surface are at 300 K, without spin–orbit coupling. The plasma frequency is Drude's, unscreened. All electrons are taken to have one mean free path λ, which isn't calculated. Correlations that make electrons heavier are left out."], "caution": "Some of these results are doubtful; see the notes after them.", "structure": {"cell": {"a": 8.366, "b": 6.59, "c": 5.37, "beta": 92.4}, "sites": [["Zn", "4i", 0.2408, 0, 0.5286], ["In", "4g", 0, 0.2255, 0], ["F", "2c", 0, 0, 0.5], ["F", "4i", 0.4331, 0, 0.7653], ["F", "8j", 0.217, 0.284, 0.7287]], "relaxed_in": "r²SCAN", "starting_structure": "a calculated one from the Alexandria database"}, "values": {"plasma_frequency_eV": 2.16, "rms_fermi_velocity_1e5_m_per_s": 3.88, "resistivity_times_mean_free_path_1e-16_ohm_m2": 42.0, "lowest_plasma_frequency_eV": 0.64, "highest_plasma_frequency_eV": 3.61, "resistivity_times_mean_free_path_along_best_axis_1e-16_ohm_m2": 15.0, "resistivity_times_mean_free_path_along_worst_axis_1e-16_ohm_m2": 467}, "ground_state": {"method": "r²SCAN", "program": "dft", "energy_above_hull_meV_per_atom": 102, "magnetic_order": "none"}, "notes_on_the_results": {"notes": ["The plasma frequency is 3.61 eV along b, 0.74 at 7° from a and 0.64 at 7° from the normal to the ab plane, with a root mean square of 2.16. On their own k-mesh, these sums have 0.16 states per eV and atom at the Fermi level.", "The resistivity times λ is 15.0 × 10⁻¹⁶ Ω m² along b, 374 at 2° from a and 467 at 2° from the normal to the ab plane, with a harmonic mean of 42.0.", "Its free electrons move almost only along one direction. Such a metal often opens a gap by a Peierls distortion, which needs a larger cell or less symmetry than the relaxation allows.", "The remaining notes are on the crystal's structure and ground state.", "In our runs, under 1% of the halogen-rich crystals that began from a measured structure were metals without moments. So the real crystal may distort, split its valences or take moments, and have a gap, though HSE06 seldom opened one in such a metal's own structure."]}, "run_times": {"this_property": ["r²SCAN single point with band energies, 5 runs (11 atoms, 324 k-points): from 10 s (bands at 144 k-points) to 19 s (bands at 1,059 k-points) on 16 vCPUs (AMD EPYC), summing to 65 s.", "BoltzTraP2, band interpolation and Boltzmann transport, 3 runs (11 atoms, 1 band): from 2 s (144 irreducible k-points) to 4 s (1,059 irreducible k-points) on 4 vCPUs (AMD EPYC), summing to 8 s.", "Together these used 18 vCPU-minutes."]}}